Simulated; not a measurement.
{"formula": "C10H10N4", "space_group": "P-1", "property": "relaxed structure and formation energy", "method": {"name": "r²SCAN+rVV10", "program": "dft", "known_error": "On molecular and organic crystals with hydrogen in our tests, none with a Hubbard U, it put 14 formation energies 0.1 eV per atom below their measured enthalpies, and made volumes 5% too small, on average. Its competing phases and elements may have used any of our builds. Put on one zero, their energies agreed within 0.13 meV per atom in nine of ten, but about one magnetic run in fifty ended in another state."}, "notes": ["The hull is built from a list of measured and predicted phases of these elements, in the same method. Most of those were relaxed by a learned potential and then loosely by DFT, which in a few left the potential's cell as it was.", "The formation energy leaves out zero-point energy, which matters with so much hydrogen, and in our tests those of compounds rich in N–H bonds lay 0.06 to 0.19 eV per atom below their measured enthalpies.", "The cohesive energy is relative to free atoms, and not to free molecules.", "An organic compound can lie far above the hull and still keep, since its bonds change only over high barriers.", "The groups are judged by their atoms' distances, and leave out bonds to metals.", "A label such as C1 counts that element's sites, in the structure's order.", "The formation energy is relative to graphite, H₂ molecules and N₂ molecules.", "Our list of phases has no other structure of this formula, so none was compared.", "In a crystal of molecules, the gap in r²SCAN+rVV10 was typically 35 to 45% narrower than by G₀W₀ in our tests."], "structure": {"cell": {"a": 6.826, "b": 6.999, "c": 9.253, "alpha": 93.97, "beta": 90.49, "gamma": 107}, "sites": [["C", "2i", -0.0061, 0.1287, 0.3133], ["C", "2i", 0.0017, 0.2821, 0.9302], ["C", "2i", 0.0751, 0.8424, 0.822], ["C", "2i", 0.0662, 0.2452, 0.076], ["C", "2i", 0.0919, 0.4104, 0.7115], ["C", "2i", 0.2035, 0.7769, 0.1155], ["C", "2i", 0.2031, 0.1887, 0.3435], ["C", "2i", 0.2483, 0.7411, 0.2563], ["C", "2i", 0.274, 0.2997, 0.1178], ["C", "2i", 0.4636, 0.8073, 0.3156], ["H", "2i", 0.1121, 0.9354, 0.6044], ["H", "2i", 0.1922, 0.5567, 0.5323], ["H", "2i", 0.2382, 0.8849, 0.8465], ["H", "2i", 0.2622, 0.1708, 0.4493], ["H", "2i", 0.3262, 0.8496, 0.0469], ["H", "2i", 0.3798, 0.5819, 0.6718], ["H", "2i", 0.389, 0.3692, 0.0422], ["H", "2i", 0.4749, 0.7326, 0.4133], ["H", "2i", 0.4305, 0.227, 0.763], ["H", "2i", 0.4887, 0.0303, 0.6579], ["N", "2i", 0.1027, 0.6492, 0.344], ["N", "2i", 0.15, 0.3764, 0.8443], ["N", "2i", 0.2383, 0.5105, 0.6257], ["N", "2i", 0.3419, 0.2727, 0.2481]], "relaxed_in": "r²SCAN+rVV10", "before_relaxation": {"source": "a measured one from the Crystallography Open Database", "space_group": "P-1", "cell": {"a": 6.943, "b": 7.205, "c": 9.32, "alpha": 92.46, "beta": 91.38, "gamma": 107.32}, "sites": [["C", "2i", 0.0047, 0.1347, 0.3122], ["C", "2i", 0.0065, 0.2843, 0.9306], ["C", "2i", 0.0642, 0.8374, 0.8221], ["C", "2i", 0.0713, 0.2476, 0.0762], ["C", "2i", 0.0917, 0.4123, 0.7142], ["C", "2i", 0.1944, 0.777, 0.1158], ["C", "2i", 0.2083, 0.1935, 0.3424], ["C", "2i", 0.2402, 0.7412, 0.2548], ["C", "2i", 0.2746, 0.3011, 0.1182], ["C", "2i", 0.4528, 0.8073, 0.3145], ["H", "2i", 0.0862, 0.9236, 0.618], ["H", "2i", 0.193, 0.556, 0.549], ["H", "2i", 0.2036, 0.8762, 0.8449], ["H", "2i", 0.2547, 0.1749, 0.4347], ["H", "2i", 0.2962, 0.8408, 0.0547], ["H", "2i", 0.355, 0.574, 0.6688], ["H", "2i", 0.3693, 0.3591, 0.0505], ["H", "2i", 0.4561, 0.768, 0.4125], ["H", "2i", 0.4643, 0.2511, 0.7436], ["H", "2i", 0.4953, 0.052, 0.6867], ["N", "2i", 0.0997, 0.6479, 0.342], ["N", "2i", 0.1509, 0.3794, 0.8461], ["N", "2i", 0.2342, 0.5116, 0.6286], ["N", "2i", 0.3439, 0.2757, 0.2475]]}}, "values": {"formation_energy_eV_per_atom": -0.048, "energy_above_hull_meV_per_atom": 159, "cohesive_energy_eV_per_atom": 5.03, "band_gap_eV": 2.62, "gap_is_direct": false, "least_direct_gap_eV": 2.69, "density_g_per_cm3": 1.47, "volume_Å3_per_atom": 8.78, "magnetic_order": "none", "covalent_groups_of_non_metals_per_formula_unit": {"C10H10N4": 1}, "dimensions_of_bonding": 0, "is_polar": false, "nearest_neighbours_Å": {"H–N": 1.02, "C–H": 1.08, "C–N": 1.33, "C–C": 1.38}, "neighbours": {"C1, C3 and C6": "1 H at 1.08 Å and 2 C at 1.38 to 1.40 Å (C–C–C 117 to 120°)", "C2 and C8": "1 N at 1.33 to 1.34 Å and 2 C at 1.39 to 1.49 Å", "C4": "3 C (2 at 1.40 and 1 at 1.48 Å)", "C5": "3 N (1 at 1.34 and 2 at 1.35 Å)", "C7 and C9": "1 H at 1.08 Å, 1 N at 1.33 to 1.34 Å and 1 C at 1.39 to 1.40 Å (N–C–C 123 to 124°)", "C10": "3 H (2 at 1.09 and 1 at 1.10 Å) and 1 C at 1.49 Å", "H1, H3, H4, H5, H7, H8, H9 and H10": "1 C at 1.08 to 1.10 Å", "H2": "1 N at 1.02 Å, facing 1 N at 2.05 Å (N–H···N 179°)", "H6": "1 N at 1.02 Å, facing 1 N at 1.98 Å (N–H···N 177°)", "N1, N2 and N4": "2 C at 1.33 to 1.35 Å (117 to 118° apart)", "N3": "2 H at 1.02 Å (120° apart) and 1 C at 1.34 Å"}, "lowest_mixture_of_other_formulas": [{"formula": "NH3", "space_group": "P2_13", "share_of_atoms": 0.5, "formation_energy_eV_per_atom": -0.365, "structure_is_from": "the Materials Project"}, {"formula": "C", "share_of_atoms": 0.396}, {"formula": "C3H6N6", "space_group": "P2_1/c", "share_of_atoms": 0.104, "formation_energy_eV_per_atom": -0.23}], "energy_above_that_mixture_meV_per_atom": 159}, "measured": ["Measured at 203 K: a = 6.943 Å, b = 7.205 Å, c = 9.320 Å, α = 92.46°, β = 91.38° and γ = 107.32° (Crystal Growth & Design, 2007; COD 4504359). The relaxed volume is 5.1% smaller. In the measured cell, the relaxed fractional coordinates put every atom but H within 0.08 Å of its measured place, and every H within 0.32 Å. A measured place of H is often rough, above all where it was found with X-rays, which hardly see H and put it too near the atom that it is bonded to.", "Measured: volume 9.26 Å³/atom (203 K, diffraction)."], "notes_on_the_results": {"notes": ["DFT reaches this structure both by itself and after a learned potential has taken the relaxation's first steps. No distortion of lower symmetry was looked for, except any that an order of spins or orbitals brings, so the crystal may be unstable against one.", "Its volume ends 5% smaller than in the measured structure from which it began. The calculation leaves out thermal and zero-point expansion.", "The strongest bonds, judged by their lengths, form separate C₁₀H₁₀N₄ groups, and the shortest contact between those is H–N at 1.98 Å. Between atoms other than H it is N–N at 3.01 Å.", "No moments survive from a start with parallel spins.", "The band gap is indirect, from a point near k = (0.44, 0.06, −0.29) to the zone-boundary point k = (0.5, −0.5, 0.5). The least direct gap lies at the zone-boundary point k = (0.5, 0, −0.5). Here k is in the reciprocal axes of the conventional cell."]}, "run_times": {"relaxation_and_ground_state": ["The learned potential PET-MAD, first guess at the structure, which DFT may not use (48 atoms): 31 s on 4 vCPUs (AMD EPYC).", "r²SCAN+rVV10 single point, 2 runs (48 atoms, 24 k-points, spin-polarised): 7 to 19 s each on 16 vCPUs.", "r²SCAN+rVV10 relaxation, 5 runs (48 atoms): from 10 s (24 k-points, 2 steps) to 32 s (24 k-points, 13 steps) on 16 vCPUs (Intel Xeon), summing to 1.9 min.", "r²SCAN+rVV10 single point with band energies, 2 runs (48 atoms, 24 k-points): 29 s (bands at 46 k-points) and 31 s (bands at 106 k-points) on 16 vCPUs (Intel Xeon).", "Together these used 55 vCPU-minutes."]}}